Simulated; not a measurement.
{"formula": "MgFeV(P2O7)2", "space_group": "P1", "property": "orbital make-up of the electronic states", "method": {"name": "r²SCAN+U (U = 2.5 eV on Fe and 1 eV on V), with Löwdin's projections of the states", "program": "our DFT code", "known_error": "In our tests on eleven compounds of Cr to Ni, VASP's U, which acts on other orbitals than our DFT code's, gave the d states 1 to 9 points more of the valence edge, in one made the lowest empty state another band's, and moved the d states' centre up by up to 0.4 eV and the anion's p down by up to 0.6 in the five where those were compared, while another choice of orbitals often changes a share by 10 to 60% of itself."}, "notes": ["Our DFT code projects the states on free atoms' orbitals, made orthogonal by Löwdin's method, and our own script averages over energy, so counts and shares are approximate.", "A shell's centre is the mean energy of the middle 80% of its filled states, over all its element's atoms, and its marks are the means around their 10% and 90% points. Its count includes its share of the bonds, so a formally empty shell has one too.", "Energies are from the valence-band top, and states are counted down to −12 eV. A shell may have gaps between its marks, so its centre is a mean and needn't be a level. Weight in a distant band can pull a mark far out, and the centre too.", "The U lowers the filled states of the shell that it acts on and raises the empty ones, so these figures depend on its size.", "The shares of the highest filled and the lowest empty state are means over any states that are degenerate with them. Those within 0.3 eV can differ, since a flatter band nearby can outweigh that state.", "The rest of the states lies in shells that aren't named, such as most elements' outer s, or in no orbital, as between the atoms. Most metals' empty p shells aren't projected on, so their neighbours' counts and shares take in part of that weight.", "The remaining notes are on the crystal's structure and ground state.", "In our tests on oxides, the gap in r²SCAN with a U missed measured ones by 0.5 eV on average, and was about as often too wide as too narrow.", "r²SCAN+U can choose the wrong magnetic order, or give one to a crystal that really has none."], "caution": "Some of these results are doubtful; see the notes after them.", "values": {"filled_shells": {"Fe 3d": {"electrons_per_atom": 5.6, "centre_eV": -7.33, "lower_mark_eV": -9.3, "upper_mark_eV": -3.5}, "V 3d": {"electrons_per_atom": 3.0, "centre_eV": -2.12, "lower_mark_eV": -6.9, "upper_mark_eV": 0.0}, "P 3p": {"electrons_per_atom": 1.1, "centre_eV": -6.9, "lower_mark_eV": -10.4, "upper_mark_eV": -3.8}, "O 2p": {"electrons_per_atom": 5.1, "centre_eV": -4.56, "lower_mark_eV": -8.3, "upper_mark_eV": -2.2}}, "shares_within_0.3_eV_of_the_valence_band_top_percent": {"V 3d": 77, "O 2p": 19, "P 3p": 1, "the rest": 3}, "shares_within_0.3_eV_of_the_conduction_band_bottom_percent": {"Fe 3d": 88, "O 2p": 9, "P 3p": 1, "V 3d": 1, "the rest": 2}, "shares_of_the_highest_filled_state_percent": {"V 3d": 73, "O 2p": 23, "Fe 3d": 1, "P 3p": 1, "the rest": 2}, "shares_of_the_lowest_empty_state_percent": {"Fe 3d": 89, "O 2p": 8, "P 3p": 1, "V 3d": 1, "the rest": 1}, "other_spins_edge_below_the_valence_band_top_eV": 1.65, "other_spins_edge_above_the_conduction_band_bottom_eV": 1.89, "top_and_bottom_have_opposite_spins": false}, "structure": {"cell": {"a": 4.916, "b": 6.769, "c": 8.079, "alpha": 93.91, "beta": 92.62, "gamma": 105.58}, "sites": [["Mg", "1a", -0.0154, 0.0006, 0.0021], ["Fe", "1a", 0.7456, 0.4897, 0.167], ["V", "1a", 0.8001, 0.0647, 0.6184], ["P", "1a", 0.1629, 0.2612, 0.3144], ["P", "1a", 0.2011, 0.8564, 0.4038], ["P", "1a", 0.411, 0.3142, 0.8084], ["P", "1a", 0.4507, 0.7447, 0.9122], ["O", "1a", 0.0217, 0.2739, 0.4727], ["O", "1a", 0.0386, 0.8854, 0.5531], ["O", "1a", 0.0689, 0.6561, 0.2994], ["O", "1a", 0.1046, 0.1817, 0.807], ["O", "1a", 0.1708, 0.0246, 0.2708], ["O", "1a", 0.1747, 0.7821, 0.9522], ["O", "1a", 0.3929, 0.5426, 0.7886], ["O", "1a", 0.4648, 0.3964, 0.3187], ["O", "1a", 0.5146, 0.8975, 0.4448], ["O", "1a", 0.5466, 0.3085, 0.9801], ["O", "1a", 0.5737, 0.259, 0.6681], ["O", "1a", 0.6369, 0.7233, 0.0668], ["O", "1a", 0.645, 0.9147, 0.825], ["O", "1a", 0.9812, 0.2751, 0.1564]], "relaxed_in": "r²SCAN+U (U = 2.5 eV on Fe and 1 eV on V)", "starting_structure": "a calculated one from the Alexandria database"}, "ground_state": {"method": "r²SCAN+U", "program": "our DFT code", "energy_above_hull_meV_per_atom": 30, "magnetic_order": "ferrimagnetic", "kind_of_order_is_decided_in_this_method": false}, "notes_on_the_results": {"notes": ["What a shell has below the lowest energy that is counted, as in the 2s bands of N, O and F, is left out, so its count can be short. That limit may run through a band here, so the marks and centres of P 3p may depend on it.", "The remaining notes are on the crystal's structure and ground state.", "The magnetic order is undecided, since the lowest states are too close to rank with confidence.", "The electrons with a U may settle in several states, and this is the lowest that a search found in this cell."]}, "run_times": {"this_property": ["Our DFT code, r²SCAN+U single point with density of states (21 atoms, 72 k-points, 756-point k-mesh for the density of states, spin-polarised): 3.8 min on 16 vCPUs (AMD EPYC)."]}}